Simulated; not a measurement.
{"formula": "Zn2GeO4", "space_group": "R-3", "property": "the gap and the moments in a hybrid functional", "method": {"name": "a hybrid functional, starting from the crystal as relaxed in r²SCAN", "program": "dft", "settings": {"hybrid": "r2SCANh"}, "run_in": "r²SCANh", "as_run": ["The DFT code calculated the crystal as relaxed in r²SCAN, with no atom moved, in r²SCANh, which has 10% exact exchange at every range, with the rest of exchange and correlation from r²SCAN."], "in_general": "Bands and any moments are made self-consistent in the hybrid from the ground state's magnetic order, with atoms held and without spin–orbit coupling. The less a crystal screens, the more exact exchange it needs. In our tests against 125 nonmagnetic solids' measured gaps, HSE06 was mostly nearer where PBE0 gave under 5 eV, which averaged 0.5 too wide. PBE0 was nearer above. Beyond 6.5 eV both fell short. The DFT code gives the levels and the moments, and our own scripts find the band edges among them."}, "notes": ["The DFT code calculated the crystal as relaxed in r²SCAN, with no atom moved, in r²SCANh, which has 10% exact exchange at every range, with the rest of exchange and correlation from r²SCAN."], "structure": {"cell": {"a": 14.249, "c": 9.516}, "sites": [["Zn", "18f", 0.0215, 0.2117, 0.0843], ["Zn", "18f", 0.0243, 0.2152, 0.4172], ["Ge", "18f", 0.0196, 0.2143, 0.7498], ["O", "18f", 0.0027, 0.3279, 0.7485], ["O", "18f", 0.0842, 0.2088, 0.9037], ["O", "18f", 0.0877, 0.2106, 0.5976], ["O", "18f", 0.1015, 0.2142, 0.2501]], "relaxed_in": "r²SCAN", "starting_structure": "a measured one from the Crystallography Open Database"}, "values": {"band_gap_by_r²SCANh_in_eV": 3.68}, "notes_on_the_results": {"notes": ["Band gap (r²SCANh): 3.68 eV, direct, at Γ. r²SCAN's own gap is 2.73 eV, and direct."]}, "run_times": {"this_calculation": ["r²SCANh single point with band energies (42 atoms, 3×3×3 k-mesh, bands at 3 k-points): 88 s on 32 vCPUs (AMD EPYC)."]}}